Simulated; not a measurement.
{"formula": "NbCoSb", "space_group": "F-43m", "property": "magnetocrystalline anisotropy and orbital moments", "method": {"name": "r²SCAN with spin–orbit coupling, by second variation with a local stand-in for r²SCAN's exchange–correlation kernel in the spins' response", "program": "dft", "known_error": "We haven't tested its orbital moments against measurements."}, "notes": ["Orbital moments are means over a site's atoms, within atomic spheres, in second variation, and positive where parallel to the atom's spin.", "The finest k-mesh has 729 points, with 42 empty bands and a smearing of 0.1 eV.", "The remaining notes are on the crystal's structure and ground state.", "r²SCAN puts the magnetic metals Cr, Fe and Co too low in energy beside many of their compounds, so one that has been made can seem unstable, most of all where that element is among its competing phases.", "r²SCAN can give a metal moments that are too large, or that the real one lacks, and can choose the wrong order."], "values": {"anisotropy_constant_MJ_per_m3": null, "spin_magnetisation_T": 0.22, "orbital_moments_μB": {"spins along a": {"Nb": -0.018, "Co": 0.026}}}, "structure": {"cell": {"a": 5.947}, "sites": [["Nb", "4a", 0, 0, 0], ["Co", "4c", 0.25, 0.25, 0.25], ["Sb", "4b", 0.5, 0.5, 0.5]], "relaxed_in": "r²SCAN", "starting_structure": "a calculated one from the Materials Project"}, "ground_state": {"method": "r²SCAN", "program": "dft", "energy_above_hull_meV_per_atom": 159, "magnetic_order": "ferromagnetic"}, "notes_on_the_results": {"notes": ["Spin–orbit coupling is added to the collinear state by second variation. In r²SCAN the spin moments within atomic spheres are Nb 0.28, Co 0.61 μB.", "The crystal and its order are cubic, so to second order in the coupling no direction is favoured. The fourth-order constant that is left isn't calculated. In a metal it is usually some hundredths of a MJ/m³, but can be much more where an atom has a large orbital moment."]}, "run_times": {"this_property": ["r²SCAN single point with force-theorem magnetic anisotropy (3 atoms, 9×9×9 k-mesh, spin-polarised): 20 s on 4 vCPUs (AMD EPYC)."]}}